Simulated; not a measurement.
{"formula": "Gd3Sc2S7", "space_group": "Cm", "property": "band gap", "method": {"name": "HSE06, without phonons or spin–orbit coupling", "program": "dft", "known_error": "In our tests HSE06 left no gap in two magnets that are measured to have one of about 1 eV or more."}, "notes": ["The calculation keeps the crystal's symmetry, so it could miss a gap that needs orbitals or charges to order, or atoms to pair.", "The remaining notes are on the crystal's structure and ground state.", "r²SCAN can choose the wrong magnetic order in a metal."], "caution": "The crystal's structure or ground state is in some doubt; see the notes after the results.", "structure": {"cell": {"a": 12.428, "b": 3.767, "c": 11.469, "beta": 104.54}, "sites": [["Gd", "2a", 0, 0, 0], ["Gd", "2a", 0.1866, 0, 0.7585], ["Gd", "2a", 0.5838, 0, 0.3804], ["Sc", "2a", 0.7769, 0, 0.1567], ["Sc", "2a", 0.8851, 0, 0.5712], ["S", "2a", 0.1556, 0, 0.2214], ["S", "2a", 0.2335, 0, 0.5235], ["S", "2a", 0.3875, 0, 0.0896], ["S", "2a", 0.5363, 0, 0.6207], ["S", "2a", 0.6379, 0, 0.9346], ["S", "2a", 0.8533, 0, 0.7815], ["S", "2a", 0.9171, 0, 0.3609]], "relaxed_in": "r²SCAN", "starting_structure": "a guess, made by putting other elements into another crystal's structure, and relaxing or resizing it with learned potentials"}, "values": {"band_gap_eV": 0.0}, "ground_state": {"method": "r²SCAN", "program": "dft", "energy_above_hull_meV_per_atom": 0, "band_gap_eV": 0.0, "magnetic_order": "ferrimagnetic", "kind_of_order_is_decided_in_this_method": false}, "notes_on_the_results": {"notes": ["Neither spin has a gap at the Fermi level in HSE06.", "The remaining notes are on the crystal's structure and ground state.", "Learned potentials relaxed some other structures of this formula and put them higher, and DFT didn't calculate them, so one may still be lower.", "The magnetic order is undecided, since the lowest states are too close to rank with confidence."]}, "run_times": {"this_property": ["HSE06 single point with band energies (12 atoms, 80 k-points, bands at 6 k-points, spin-polarised): 2.3 min on 16 vCPUs (Intel Xeon).", "HSE06 single point with band energies (12 atoms, 80 k-points, bands at 6 k-points, spin-polarised): 1.9 min on 32 vCPUs (Intel Xeon).", "PBEsol+U single point, 2 runs (12 atoms, 15 k-points, spin-polarised): 10 to 14 s each on 4 vCPUs (Intel Xeon).", "PBEsol+U search for the lowest filling of the orbitals (12 atoms, 15 k-points, spin-polarised, light settings): 58 s on 4 vCPUs (Intel Xeon).", "Together these used 1.7 vCPU-hours."]}}